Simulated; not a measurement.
{"material": "amorphous SiO₂/largely crystalline HfO₂ with an oxide layer of 75% Yb and 25% Ba", "family": "dipole layers between amorphous silica and largely crystalline hafnia", "design": {"dopant": "Ba", "codopant": "Yb", "share": 75}, "added_cations_1e14_per_cm2": {"Ba": 1.81, "Yb": 5.44}, "method": "Learned potentials made this structure. NEP89 quenched the two films, and PET-MAD relaxed them, and then, with every mass set to 25 u, melted the middle of the stack at 5000 K, held it at 3200 K for 4.5 ps, cooled it to 1400 K in 9 ps and then to 100 K, and relaxed it. r²SCAN in VASP at 420 eV (PAW, Γ point, dipole correction) then relaxed it for up to 12 steps, towards 0.12 eV/Å. Atoms tagged 0 stayed where the potentials put them, and those tagged 2 moved as one body. A threshold shift is the vacuum step of a blank, which is the same stack with a layer of HfO₂, less this stack's. The learned potential is poor for open 4f shells, so it melted Lu in place of Yb, and only the DFT relaxation tells the two apart. There Yb is trivalent, with its 4f electrons held in the core, so their levels are left out of the gap. Our DFT code has no PAW file of Eu, Gd or Yb with 4f in the core, so VASP calculated these cells. The undoped ones are our DFT code's.", "check_against_measurements": "This method missed its check: for six elements, differences between mean shifts were 0.32 V off, where 0.25 was allowed and predicting no change gives 0.44. That supports a large change's direction, and not its size. The other quantities are unchecked. No measured shift was compared for Ba. No measured shift was compared for Yb.", "limits": "There is no silicon channel, gate metal or fixed charge, and the layer was put at the interface by hand. The potentials have no explicit long-range electrostatics. PET-MAD's energies favour large dipoles more than r²SCAN's do, so it probably exaggerates differences between layers. The slab's free faces can set its gap. The melt's height is fixed by an assumed volume for each oxide, which the added thickness mostly repeats.", "note": "This is one small glass. Its step scatters from glass to glass by 0.6 to 1.2 V, depending on the layer, so only the mean of many is a prediction. A state's shares are of its weight inside VASP's PAW spheres, and another division would give other shares.", "zero_of_the_shifts": "The blank only adds HfO₂ to HfO₂, which should shift nothing, yet its vacuum step lies 0.26 ± 0.05 V from that of the stack with no layer, for an unknown cause. So the zero of these shifts is unsure by about that much, and those from the blank were mostly more negative than the measured ones.", "threshold_shift_of_all_cells_V": {"mean": -0.688, "standard_error": 0.084, "cells": 128, "mean_from_the_stack_with_no_layer": -0.423}, "r2SCAN": {"vacuum_step_hafnia_less_silica_eV": -1.341, "slab_gap_eV": 3.082, "highest_filled_state_shares": {"Si": 0.0, "O": 0.91, "Hf": 0.03, "Yb": 0.05, "Ba": 0.0}, "lowest_empty_state_shares": {"Si": 0.0, "O": 0.21, "Hf": 0.79, "Yb": 0.0, "Ba": 0.0}, "threshold_shift_V": 0.181, "largest_force_left_eV_per_angstrom": 0.23, "dopants": {"Ba": {"effective_coordination_number": 5.94, "oxygen_bond_angstrom": 2.73, "share_of_its_oxygens_on_Si": 0.71, "share_of_its_oxygens_on_Hf": 0.29}, "Yb": {"effective_coordination_number": 5.33, "oxygen_bond_angstrom": 2.205, "share_of_its_oxygens_on_Si": 0.54, "share_of_its_oxygens_on_Hf": 0.57}}, "Si_O_Si_bridges": 41, "oxygens_on_one_Si": 14, "O_O_bonds": 0}, "structure_from_the_learned_potentials": {"cell_angstrom": [10.5, 10.5, 30.0], "elements": "Si Si O O Si O Si O Si Si O O O O O O Si O O Si O O Si O O O O O Si O O O O Si O O Si Si O O Si O Si Si O O Si Si O O O O O O Si O O O O O O O Si O O Si O Si Si O O Si O O O O O O Hf O Hf O O O Hf O O O O O O O Hf O O Hf O O O Hf O Hf Hf Hf Hf O Hf O Hf Hf O Hf O O O O O Hf O O Hf Hf O O Hf Hf O O O O O O O O O Hf Hf O O O Hf O Hf Hf O O O O O O Yb O O O Yb O Ba Yb Yb O Ba Yb Yb", "tags": "0101000011100001110111100100111111100110000111000101011000111001111011102221111221112111112212221111212212212112212121122121211112111222112111121111111111111111111", "positions_angstrom": [[4.026, 0.804, 6.461], [7.673, 3.87, 11.545], [7.85, 9.579, 5.615], [8.198, 7.102, 9.898], [6.425, 9.243, 6.372], [7.815, 1.216, 8.828], [9.622, 6.257, 6.29], [5.628, 2.714, 9.108], [4.718, 7.511, 11.378], [6.724, 4.132, 14.33], [1.404, 4.81, 11.861], [0.784, 2.546, 5.77], [5.471, 4.987, 5.821], [0.204, 5.222, 5.59], [9.85, 6.064, 7.909], [5.53, 7.005, 10.077], [6.629, 1.713, 9.885], [1.863, 10.165, 9.987], [6.724, 6.075, 7.882], [6.889, 6.257, 9.512], [10.246, 4.309, 9.877], [3.679, 4.302, 10.466], [0.148, 3.828, 11.367], [9.876, 7.841, 5.943], [8.093, 5.905, 5.78], [5.7, 0.687, 10.803], [2.8, 4.302, 5.709], [1.184, 4.244, 7.782], [9.033, 8.152, 10.845], [8.349, 9.584, 10.263], [1.712, 6.002, 9.546], [2.778, 2.224, 9.206], [8.75, 8.038, 12.432], [4.014, 3.303, 9.176], [7.091, 4.9, 10.436], [3.598, 0.368, 7.994], [8.024, 10.09, 8.738], [2.546, 5.41, 10.815], [4.18, 9.069, 11.288], [4.524, 2.376, 6.305], [1.084, 0.961, 6.073], [5.212, 10.276, 5.988], [9.383, 9.387, 6.184], [2.319, 7.363, 14.983], [10.12, 5.03, 14.614], [5.314, 3.992, 15.09], [1.238, 4.073, 6.171], [2.177, 0.593, 8.783], [4.113, 4.438, 7.962], [3.208, 0.99, 11.969], [6.049, 7.687, 5.974], [3.236, 6.756, 11.453], [2.629, 0.649, 5.592], [0.114, 8.008, 10.686], [6.297, 7.058, 14.145], [6.734, 9.429, 7.975], [9.28, 9.691, 7.79], [1.032, 0.646, 7.661], [7.65, 2.381, 10.943], [0.74, 2.328, 11.499], [9.203, 4.08, 12.111], [10.432, 10.447, 5.492], [4.257, 4.004, 6.404], [2.731, 5.762, 14.884], [6.658, 3.634, 12.798], [1.664, 1.376, 12.507], [0.911, 10.455, 12.742], [0.467, 5.274, 8.802], [4.585, 0.101, 11.886], [7.26, 8.256, 14.551], [4.121, 6.8, 19.963], [6.55, 6.152, 6.288], [5.439, 10.063, 23.697], [7.905, 8.644, 22.354], [2.89, 10.187, 23.81], [8.522, 2.186, 20.214], [0.42, 3.813, 16.786], [1.273, 10.394, 20.193], [8.783, 4.133, 20.165], [10.413, 10.215, 23.853], [9.741, 1.64, 23.5], [3.491, 0.321, 16.371], [10.466, 4.977, 21.645], [1.722, 2.171, 13.906], [9.508, 4.978, 23.367], [6.546, 3.76, 20.091], [0.087, 8.544, 21.748], [0.205, 3.436, 19.584], [7.225, 5.697, 14.076], [3.142, 3.644, 19.862], [3.001, 6.844, 23.738], [7.929, 4.792, 22.183], [6.301, 1.8, 19.639], [0.505, 3.303, 23.646], [8.374, 6.67, 23.828], [6.661, 10.248, 22.127], [7.007, 8.601, 17.995], [4.571, 1.434, 18.74], [5.324, 5.241, 21.741], [5.638, 8.246, 19.608], [5.469, 1.588, 21.891], [7.687, 6.665, 18.091], [4.144, 8.526, 23.248], [1.834, 3.299, 22.121], [0.052, 8.624, 19.529], [2.657, 8.554, 21.834], [1.546, 10.25, 22.204], [9.013, 10.355, 15.767], [4.196, 1.34, 23.501], [10.379, 1.365, 19.635], [7.003, 6.74, 20.219], [9.566, 8.319, 23.405], [0.314, 6.73, 23.709], [5.413, 8.53, 21.621], [2.735, 5.092, 21.893], [0.715, 7.666, 14.897], [5.722, 2.03, 24.509], [4.811, 4.878, 19.628], [5.122, 3.923, 17.786], [8.592, 3.25, 24.209], [6.87, 6.618, 22.31], [9.141, 4.456, 16.263], [7.98, 1.16, 22.779], [1.39, 7.081, 20.025], [4.264, 5.227, 23.402], [4.36, 5.301, 16.453], [8.555, 6.381, 16.307], [6.54, 10.276, 20.114], [1.372, 8.896, 18.077], [3.42, 3.304, 23.571], [4.074, 8.964, 18.653], [7.13, 1.667, 17.855], [8.447, 4.685, 18.295], [5.493, 7.056, 23.684], [2.674, 1.436, 21.979], [1.628, 6.754, 22.139], [7.732, 10.352, 17.195], [0.167, 1.547, 21.77], [5.952, 4.583, 24.188], [2.821, 5.485, 17.889], [1.932, 3.574, 18.221], [5.584, 7.232, 12.687], [2.748, 7.398, 18.525], [6.782, 3.097, 23.269], [5.206, 6.902, 15.304], [2.96, 8.453, 13.938], [5.58, 6.314, 17.996], [1.304, 1.598, 18.165], [5.199, 10.365, 13.344], [7.823, 3.35, 15.225], [2.891, 0.18, 18.446], [3.045, 7.755, 16.417], [3.022, 3.364, 16.446], [9.319, 7.269, 18.99], [1.55, 4.006, 14.917], [6.171, 0.164, 15.961], [7.828, 0.04, 13.45], [1.754, 8.877, 11.586], [9.282, 7.035, 14.311], [9.39, 10.31, 18.829], [1.002, 10.379, 15.501], [5.011, 2.005, 16.66], [4.603, 9.32, 15.298]]}, "structure_after_r2SCAN": {"cell_angstrom": [10.5, 10.5, 30.0], "elements": "Si Si O O Si O Si O Si Si O O O O O O Si O O Si O O Si O O O O O Si O O O O Si O O Si Si O O Si O Si Si O O Si Si O O O O O O Si O O O O O O O Si O O Si O Si Si O O Si O O O O O O Hf O Hf O O O Hf O O O O O O O Hf O O Hf O O O Hf O Hf Hf Hf Hf O Hf O Hf Hf O Hf O O O O O Hf O O Hf Hf O O Hf Hf O O O O O O O O O Hf Hf O O O Hf O Hf Hf O O O O O O Yb O O O Yb O Ba Yb Yb O Ba Yb Yb", "tags": "0101000011100001110111100100111111100110000111000101011000111001111011102221111221112111112212221111212212212112212121122121211112111222112111121111111111111111111", "positions_angstrom": [[4.026, 0.804, 6.461], [7.692, 3.971, 11.534], [7.85, 9.579, 5.615], [8.226, 7.182, 9.838], [6.425, 9.243, 6.372], [7.815, 1.216, 8.828], [9.622, 6.257, 6.29], [5.628, 2.714, 9.108], [4.715, 7.637, 11.293], [6.779, 4.445, 14.306], [1.417, 4.904, 11.879], [0.784, 2.546, 5.77], [5.471, 4.987, 5.821], [0.204, 5.222, 5.59], [9.85, 6.064, 7.909], [5.544, 7.103, 10.015], [6.657, 1.755, 9.878], [1.845, 10.192, 9.999], [6.724, 6.075, 7.882], [6.904, 6.333, 9.488], [10.21, 4.376, 9.89], [3.667, 4.333, 10.46], [0.153, 3.928, 11.37], [9.876, 7.841, 5.943], [8.093, 5.905, 5.78], [5.739, 0.746, 10.806], [2.8, 4.302, 5.709], [1.184, 4.244, 7.782], [9.02, 8.221, 10.828], [8.375, 9.654, 10.259], [1.707, 6.021, 9.532], [2.789, 2.23, 9.194], [8.573, 8.18, 12.366], [4.016, 3.315, 9.181], [7.112, 4.988, 10.422], [3.598, 0.368, 7.994], [8.024, 10.09, 8.738], [2.562, 5.475, 10.801], [4.177, 9.192, 11.2], [4.524, 2.376, 6.305], [1.084, 0.961, 6.073], [5.212, 10.276, 5.988], [9.383, 9.387, 6.184], [2.32, 7.746, 14.789], [10.099, 5.423, 14.505], [5.351, 4.304, 15.048], [1.238, 4.073, 6.171], [2.177, 0.593, 8.783], [4.113, 4.438, 7.962], [3.196, 1.115, 11.916], [6.049, 7.687, 5.974], [3.271, 6.825, 11.401], [2.629, 0.649, 5.592], [0.11, 8.065, 10.821], [6.268, 7.379, 14.07], [6.734, 9.429, 7.975], [9.28, 9.691, 7.79], [1.032, 0.646, 7.661], [7.641, 2.473, 10.948], [0.75, 2.431, 11.392], [9.219, 4.147, 12.13], [10.432, 10.447, 5.492], [4.257, 4.004, 6.404], [2.708, 6.148, 14.793], [6.7, 3.83, 12.815], [1.67, 1.56, 12.454], [0.889, 10.666, 12.734], [0.467, 5.274, 8.802], [4.56, 0.205, 11.828], [7.192, 8.603, 14.492], [4.168, 7.451, 19.695], [6.55, 6.152, 6.288], [5.396, 10.773, 23.482], [7.862, 9.354, 22.139], [2.846, 10.897, 23.595], [8.502, 2.809, 19.975], [0.478, 4.421, 16.704], [1.225, 11.02, 19.992], [8.781, 4.736, 20.035], [10.369, 10.925, 23.638], [9.698, 2.35, 23.285], [3.426, 0.81, 16.178], [10.418, 5.669, 21.44], [1.709, 2.466, 13.796], [9.465, 5.688, 23.152], [6.536, 4.402, 19.99], [0.04, 9.209, 21.535], [0.245, 4.042, 19.48], [7.213, 6.016, 14.049], [3.116, 4.246, 19.788], [2.957, 7.554, 23.523], [7.886, 5.502, 21.968], [6.194, 2.501, 19.381], [0.461, 4.013, 23.432], [8.331, 7.38, 23.613], [6.617, 10.958, 21.912], [6.945, 9.161, 17.801], [4.491, 1.888, 18.567], [5.288, 5.955, 21.54], [5.618, 8.975, 19.428], [5.426, 2.298, 21.676], [7.656, 7.244, 17.932], [4.101, 9.237, 23.033], [1.791, 4.009, 21.906], [0.027, 9.245, 19.337], [2.614, 9.264, 21.619], [1.502, 10.96, 21.989], [8.94, 10.856, 15.616], [4.153, 2.05, 23.286], [10.347, 1.989, 19.444], [6.937, 7.466, 20.016], [9.523, 9.029, 23.19], [0.271, 7.44, 23.494], [5.343, 9.269, 21.409], [2.691, 5.802, 21.678], [0.726, 8.059, 14.607], [5.678, 2.741, 24.294], [4.799, 5.499, 19.485], [5.061, 4.282, 17.789], [8.548, 3.96, 23.994], [6.827, 7.329, 22.095], [9.17, 4.954, 16.212], [7.936, 1.87, 22.564], [1.393, 7.729, 19.83], [4.22, 5.938, 23.187], [4.384, 5.648, 16.344], [8.604, 6.878, 16.208], [6.513, 10.975, 19.902], [1.348, 9.465, 17.883], [3.377, 4.014, 23.356], [4.076, 9.515, 18.33], [7.073, 2.24, 17.654], [8.464, 5.288, 18.197], [5.449, 7.766, 23.469], [2.631, 2.146, 21.764], [1.584, 7.464, 21.924], [7.7, 10.92, 17.062], [0.122, 2.198, 21.569], [5.909, 5.293, 23.974], [2.892, 6.017, 17.77], [1.969, 4.126, 18.112], [5.6, 7.432, 12.596], [2.74, 7.961, 18.314], [6.738, 3.807, 23.054], [5.14, 7.227, 15.196], [3.011, 8.744, 13.704], [5.654, 6.646, 17.769], [1.284, 2.195, 17.998], [5.177, 10.543, 13.291], [7.896, 3.76, 15.242], [2.813, 0.706, 18.247], [2.943, 8.286, 16.214], [3.023, 3.861, 16.311], [9.273, 7.918, 18.822], [1.538, 4.386, 14.751], [6.103, 0.624, 15.845], [7.783, 0.301, 13.269], [1.755, 9.014, 11.688], [9.266, 7.388, 14.21], [9.376, 10.917, 18.621], [0.924, 10.726, 15.415], [4.932, 2.428, 16.478], [4.58, 9.722, 15.246]]}, "run_times": ["melt and quench of 2 cells with the learned potential PET-MAD, 64 runs (163 atoms): 3,443 to 9,035 s each on 4 vCPUs (AMD EPYC, Intel Xeon).", "r²SCAN relaxation in VASP, 128 runs (163 atoms): 1,469 to 5,126 s each on 16 vCPUs (AMD EPYC, Intel Xeon).", "HSE06 single point in VASP, 4 runs (163 atoms): 1,320 to 2,649 s each on 16 vCPUs (AMD EPYC, Intel Xeon)."]}